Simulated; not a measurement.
{"formula": "Tl2MnSiSe4", "space_group": "I-42m", "property": "relaxed structure and formation energy", "method": {"name": "r²SCAN+rVV10", "program": "our DFT code"}, "notes": ["A learned potential took the relaxation's first steps, and DFT finished it. No distortion of lower symmetry was looked for, except any that an order of spins or orbitals brings, so the crystal may be unstable against one.", "The values with spin–orbit coupling rest on a further run, with no atom moved and the spins started along c. All the others leave it out. In our tests on six compounds, our DFT code and VASP differed by 0.01 eV per atom on average in the coupling's effect on the formation energy.", "The hull is built from a list of measured and predicted phases of these elements, in the same method. Most of those were relaxed by a learned potential and then loosely by DFT, which in a few left the potential's cell as it was.", "In our tests the cohesive energies of 22 transition metals missed by 0.4 eV per atom on average, and a compound carries its elements' errors in proportion.", "Without spin–orbit coupling, which lowers free atoms of Tl, Pb, Bi and Po, the cohesive energy is too high.", "Our list of phases has no other structure of this formula, so none was compared.", "Its gap is called direct or indirect in the zone of the magnetic cell, which is twice as large as the crystal's primitive cell and folds its bands.", "Without a U, the gap in r²SCAN+rVV10 of a compound with moments on an open d shell can be several times too narrow.", "With spin–orbit coupling a gap in r²SCAN+rVV10 is usually too narrow, so it needn't be nearer the real one than the gap without.", "r²SCAN+rVV10 can choose the wrong magnetic order, or give one to a crystal that really has none."], "caution": "Some of these results are doubtful; see the notes after them.", "values": {"formation_energy_eV_per_atom": -0.645, "energy_above_hull_meV_per_atom": 0, "cohesive_energy_eV_per_atom": 3.62, "band_gap_eV": 0.86, "gap_is_direct": false, "least_direct_gap_eV": 0.87, "density_g_per_cm3": 6.46, "volume_Å3_per_atom": 25.94, "magnetic_order": "antiferromagnetic", "kind_of_order_is_decided_in_this_method": true, "net_moment_μB_per_formula_unit": 0.0, "formation_energy_with_spin_orbit_eV_per_atom": -0.608, "band_gap_with_spin_orbit_eV": 0.64, "dimensions_of_bonding": 3, "is_polar": false, "nearest_neighbours_Å": {"Si–Se": 2.3, "Mn–Se": 2.56, "Tl–Tl": 3.24}, "neighbours": {"Tl": "2 Tl at 3.24 Å and 8 Se (4 at 3.33 and 4 at 3.52 Å)", "Mn": "4 Se at 2.56 Å [MnSe₄, with angles of 90 and 120°]", "Si": "4 Se at 2.30 Å [SiSe₄ tetrahedron, angles 104 to 112°]", "Se": "1 Si at 2.30 Å, 1 Mn at 2.56 Å (Si–Se–Mn 83°) and 4 Tl (2 at 3.33 and 2 at 3.52 Å)"}, "shortest_distances_of_other_pairs_Å": {"Mn–Si": 3.24}, "lowest_mixture_of_other_formulas": [{"formula": "Tl2SiSe3", "space_group": "P-1", "share_of_atoms": 0.75, "formation_energy_eV_per_atom": -0.548, "structure_is_from": "the Materials Project"}, {"formula": "MnSe", "space_group": "P6_3/mmc", "share_of_atoms": 0.25, "formation_energy_eV_per_atom": -0.93, "structure_is_from": "the Materials Project"}], "energy_above_that_mixture_meV_per_atom": -2}, "structure": {"cell": {"a": 8.006, "c": 6.475}, "sites": [["Tl", "4c", 0, 0.5, 0], ["Mn", "2a", 0, 0, 0], ["Si", "2b", 0, 0, 0.5], ["Se", "8i", 0.1595, 0.1595, 0.281]], "relaxed_in": "r²SCAN+rVV10", "before_relaxation": {"source": "a calculated one, made by putting other elements into a structure from the Materials Project or the Crystallography Open Database and relaxing it with the learned potential PET-OMat", "space_group": "I-42m", "cell": {"a": 8.172, "c": 6.574}, "sites": [["Tl", "4c", 0, 0.5, 0], ["Mn", "2a", 0, 0, 0], ["Si", "2b", 0, 0, 0.5], ["Se", "8i", 0.1564, 0.1564, 0.2796]]}}, "notes_on_the_results": {"notes": ["Through its 8 Se, Tl shares faces with 2 Tl, edges with 4 Tl, 2 Mn and 2 Si, and corners with 8 Tl, 4 Mn and 4 Si. Through its 4 Se, Mn shares edges with 4 Tl and 2 Si, and corners with 8 Tl. Through its 4 Se, Si shares edges with 4 Tl and 2 Mn, and corners with 8 Tl.", "The formation energy is relative to hcp Tl, antiferromagnetic δ-Mn (lower in r²SCAN+rVV10 than its usual form), diamond Si and trigonal Se.", "In its magnetic order, a distortion shifts atoms by up to 0.01 Å, which is averaged out in the structure that is given."], "on_the_method": {"known_error": "On compounds with a large volume per atom in our tests, it missed measured formation enthalpies by 0.06 eV per atom and volumes by 1.7% on average. Its competing phases and elements may have used any of our builds. Put on one zero, their energies agreed within 0.13 meV per atom in nine of ten, but about one magnetic run in fifty ended in another state."}}, "run_times": {"relaxation_and_ground_state": ["Our DFT code, r²SCAN+rVV10 single point, 6 runs (spin-polarised): from 11 s (8 atoms, 45 k-points) to 27 s (16 atoms, 16 k-points, light settings) on 4 vCPUs, summing to 1.7 min.", "Our DFT code, r²SCAN+rVV10 relaxation (8 atoms, 45 k-points, spin-polarised, 6 steps): 42 s on 4 vCPUs (Intel Xeon).", "Our DFT code, r²SCAN+rVV10 relaxation, 3 runs (spin-polarised): from 11 s (8 atoms, 192 k-points, 3 steps) to 23 s (16 atoms, 108 k-points, 4 steps) on 16 vCPUs, summing to 51 s.", "Our DFT code, r²SCAN+rVV10 single point with band energies, 4 runs (16 atoms, spin-polarised): from 9 s (30 k-points, bands at 10 k-points) to 2.0 min (108 k-points, bands at 116 k-points) on 16 vCPUs, summing to 3.2 min.", "Our DFT code, r²SCAN+rVV10+SOC single point with band energies, 2 runs (16 atoms, 30 k-points): 24 s (bands at 10 k-points) and 86 s (with a search for the band edges over many further k-points) on 16 vCPUs.", "Together these used 1.7 vCPU-hours."]}}